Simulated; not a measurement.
{"formula": "Ba3ZnRuIrO9", "space_group": "P-3m1", "property": "band gap", "method": {"name": "HSE06, without phonons or spin–orbit coupling", "program": "The DFT code (and the DFT code for the ground state's spin–orbit coupling)", "known_error": "In our one test on a magnet of a 4d or 5d metal HSE06's gap was about 2 eV wider than the measured one, and in 44 magnetic insulators of 3d metals it missed by 0.7 eV on average."}, "notes": ["Whether the gap is direct is judged in the zone of the magnetic cell, which is twice as large as the crystal's primitive cell and folds its bands.", "HSE06 with spin–orbit coupling isn't set up here for magnets.", "Spin–orbit coupling, which is left out, may change this gap.", "The remaining notes are on the crystal's structure and ground state.", "The ground state's two gaps alone don't show whether spin–orbit coupling has inverted the bands.", "The magnetic orders were compared without spin–orbit coupling, which is strong on Ru and Ir, and can change which is lowest.", "r²SCAN can choose the wrong magnetic order, or give one to a crystal that really has none."], "caution": "Some of these results are doubtful; see the notes after them.", "values": {"band_gap_eV": 1.34, "gap_type": "direct", "least_direct_gap_eV": 1.34, "band_gap_with_spin_orbit_eV": null}, "structure": {"cell": {"a": 5.78, "c": 14.242}, "sites": [["Ba", "2c", 0, 0, 0.2488], ["Ba", "2d", "1/3", "2/3", 0.0877], ["Ba", "2d", "1/3", "2/3", 0.4108], ["Zn", "1a", 0, 0, 0], ["Zn", "1b", 0, 0, 0.5], ["Ru", "2d", "1/3", "2/3", 0.6533], ["Ir", "2d", "1/3", "2/3", 0.8443], ["O", "6i", 0.1716, 0.8284, 0.5835], ["O", "6i", 0.1706, 0.8294, 0.9171], ["O", "6i", 0.484, 0.516, 0.7496]], "relaxed_in": "r²SCAN", "starting_structure": "a calculated one from the Materials Project"}, "ground_state": {"method": "r²SCAN", "program": "The DFT code, and the DFT code for spin–orbit coupling, in r²SCAN's locally collinear form", "energy_above_hull_meV_per_atom": 5, "band_gap_eV": 0.15, "band_gap_with_spin_orbit_eV": 0.07, "magnetic_order": "antiferromagnetic"}, "notes_on_the_results": {"notes": ["HSE06 was started in more than one way, since it can stay in whichever state of an open shell it begins with.", "The run that is given began from a filling of the orbitals that a search in PBEsol+U had found, with a U on the d or f orbitals in its semilocal first stage alone.", "It ends 1.0 meV per atom below the state that HSE06 reaches from r²SCAN's moments alone, on the same structure, though in another build of the DFT code.", "That state wasn't tested for stability, and a still lower one, with another gap, may exist.", "Its orbitals have less symmetry than the structure, which wasn't relaxed in that state.", "A distortion would probably widen the gap, and an edge may lie at only some of the k-points that the structure makes equivalent.", "Another state of the electrons lies only 1.0 meV per atom above this one in HSE06, and has a gap of about 1.0 eV, so the result hangs on a very small difference in energy.", "HSE06 can hold up moments and open a false gap in a compound of a 4d or 5d metal that is really a metal, as many ruthenates and molybdates are.", "The remaining notes are on the crystal's structure and ground state.", "In its magnetic order, a distortion strains the crystal by up to 0.3% and shifts atoms by up to 0.02 Å, which is averaged out in the structure that is given.", "The two runs' gaps are 0.07 eV with the coupling and 0.16 eV without it. The gap with the coupling is given as it stands, so its difference from the ground state's own gap includes the change of PAW data. With the coupling, single spins ended up to 22° from their starting order and axis, so its changes include that. The spins' common axis was held where it started, and another may be lower in energy.", "With spin–orbit coupling, Ir's spin density can point many ways within each atom, and r²SCAN has no unique form for that. The run with it takes the locally collinear form, which follows the spin's direction at each point. The gap and Ir's spin can depend strongly on that choice, and on the code. The projected form, which is the DFT code's default and takes only the spin along one axis, tends to give narrower gaps, and the multicollinear form wider ones. None is known to be the most accurate."]}, "run_times": {"this_property": ["HSE06 single point with band energies (60 atoms, 6 k-points, bands at 5 k-points, spin-polarised): 2.2 min on 32 vCPUs (AMD EPYC).", "PBEsol+U single point, 7 runs (60 atoms, 6 k-points, spin-polarised): 44 s to 3.7 min each on 4 vCPUs (AMD EPYC), summing to 11 min.", "PBEsol+U search for the lowest filling of the orbitals (60 atoms, 6 k-points, spin-polarised, light settings): 15 min on 16 vCPUs (AMD EPYC).", "HSE06 single point with band energies (60 atoms, 6 k-points, bands at 5 k-points, spin-polarised): 25 min on 32 vCPUs (AMD EPYC).", "Together these used 19 vCPU-hours."]}}